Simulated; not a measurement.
{"formula": "TiNiSb", "space_group": "F-43m", "property": "relaxed structure and ground state", "method": {"name": "r²SCAN", "program": "dft", "spin_orbit_shift_from": {"band gap": "r²SCAN+SOC", "formation energy": "r²SCAN+SOC"}, "in_general": "The crystal is relaxed with density functional theory in a plane-wave PAW code, using r²SCAN, a meta-GGA functional, with spin. DFT starts from a learned potential's guess (PET-MAD or PET-OMat) where that lies near the starting structure, and from the starting structure too where the guess goes far. A few collinear magnetic orders are tried wherever a moment survives, and the relaxation keeps the starting symmetry unless such an order lowers it. All this is at 0 K, for perfectly ordered crystals, without zero-point energy, spin–orbit coupling, a Hubbard U or long-range dispersion forces."}, "structure": {"cell": {"a": 5.917}, "sites": [["Ti", "4a", 0, 0, 0], ["Ni", "4c", 0.25, 0.25, 0.25], ["Sb", "4b", 0.5, 0.5, 0.5]], "relaxed_in": "r²SCAN", "starting_structure": "a measured one from the Crystallography Open Database", "before_relaxation": {"space_group": "F-43m", "cell": {"a": 5.878}, "sites": [["Ti", "4a", 0, 0, 0], ["Ni", "4c", 0.25, 0.25, 0.25], ["Sb", "4b", 0.5, 0.5, 0.5]]}}, "values": {"volume_Å3_per_atom": 17.26, "density_g_per_cm3": 7.32, "formation_energy_eV_per_atom": -0.557, "cohesive_energy_eV_per_atom": 4.52, "band_gap_eV": 0.0, "formation_energy_with_spin_orbit_eV_per_atom": -0.554, "band_gap_with_spin_orbit_eV": 0.0, "magnetic_order": "antiferromagnetic", "net_spin_moment_μB_per_formula_unit": 0.0, "largest_atomic_spin_moment_μB": 0.46}, "measured": ["Measured at an unlisted temperature: a = 5.878 Å (Acta Physica Polonica, A 44, 147, 1973; COD 1539550). The relaxed volume is 2.0% larger."], "notes_on_the_results": {"notes": ["Relaxed TiNiSb: space group F-43m, 3 atoms in the primitive cell, 17.26 Å³ per atom, 7.32 g/cm³", "Neighbours: Ti has 4 Ni at 2.56 Å and 6 Sb at 2.96 Å. Ni has 4 Ti at 2.56 Å and 4 Sb at 2.56 Å. Sb has 4 Ni at 2.56 Å and 6 Ti at 2.96 Å.", "Formation energy: −0.557 eV per atom, from ω-Ti (space group P6/mmm, lower in r²SCAN than its usual form), ferromagnetic fcc Ni (space group Fm-3m) and rhombohedral Sb (space group R-3m).", "Magnetism: antiferromagnetic, with no net moment. Spins are opposed in half of the Ti–Ti pairs at 4.18 Å and in all at 5.92 Å. The spins form alternating (111) layers, 3.4 Å apart. The moments within atomic spheres, whose radii are about 0.4 of each atom's shortest bond and so grow with it, are Ti ±0.46 μB. DFT often gives a metal weak moments that the real one lacks, so these may not be real.", "This is the lowest state found from seven collinear starts. On the structure relaxed from parallel spins, rougher runs with fewer k-points give the states these energies in meV per Ti, by the share of Ti–Ti pairs that are opposed: this order (half at 4.18 Å), −8.1; no moments, 0. With each relaxed and with the full k-points, this state lies 9.1 meV per Ti below the state without moments.", "Band gap (r²SCAN): none, so it is a metal. The density of states at the Fermi level, averaged over about 0.1 eV, is 0.73 per eV per atom.", "In r²SCAN it is a metal with spin–orbit coupling and without it. The coupling hardly changes the density of states at the Fermi level, though the value then rounds to 0.74.", "Spin moments in μB with the coupling (and without it, on the same k-mesh), given without their signs, and started from the ground state's own along c: Ti 0.45 (0.45). Orbital moments aren't counted.", "In r²SCAN the coupling raises the formation energy by 0.003 eV per atom, to −0.554."]}, "run_times": {"this_calculation": ["r²SCAN single point, 9 runs: from 3 s (3 atoms, 9×9×9 k-mesh, light settings) to 64 s (6 atoms, 432 k-points, spin-polarised, light settings) on 4 vCPUs, summing to 2.8 min.", "r²SCAN single point (6 atoms, 2,048 k-points, spin-polarised): 30 s on 16 vCPUs (AMD EPYC).", "r²SCAN relaxation, 3 runs (3 atoms): from 9 s (9×9×9 k-mesh, 4 steps) to 40 s (16×16×16 k-mesh, 3 steps) on 4 vCPUs, summing to 63 s.", "r²SCAN relaxation (6 atoms, 2,048 k-points, spin-polarised, 5 steps): 84 s on 16 vCPUs (AMD EPYC).", "r²SCAN single point with band energies (6 atoms, 2,048 k-points, bands at 213 k-points, spin-polarised): 32 s on 16 vCPUs (AMD EPYC).", "r²SCAN single point with density of states (6 atoms, 196 k-points, 1,568-point k-mesh for the density of states, spin-polarised): 31 s on 16 vCPUs (AMD EPYC).", "r²SCAN+SOC single point with density of states (6 atoms, 196 k-points, 1,568-point k-mesh for the density of states): 70 s on 16 vCPUs (AMD EPYC).", "Together these used 81 vCPU-minutes."]}}